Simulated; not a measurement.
{"formula": "Li2PuTiF8", "space_group": "I-4", "property": "Bader charges", "method": {"name": "r²SCAN+U (U = 1 eV on Pu and 1.4 eV on Ti), with Bader's analysis of the density", "program": "our DFT code", "known_error": "In our tests on over 100 crystals, our DFT code's and VASP's mean charges of an element differed by 0.01 e in the median, and by about 0.3 e at most, in perchlorates, where our DFT code's match a calculation with all the electrons."}, "notes": ["A Bader charge is not an oxidation state: in a salt it's usually smaller, and in an alloy it also counts how the atoms share the space.", "Our own script averages the atoms' charges, and gives any maximum of the density on a bond between two like atoms of a non-metal or metalloid to those atoms.", "The values leave out spin–orbit coupling.", "The remaining notes are on the crystal's structure and ground state.", "In our tests on five chlorides and bromides, the gap in r²SCAN with a U was up to 1.5 eV too narrow. We have tested no fluoride, whose gap may be several eV too narrow.", "With spin–orbit coupling a gap in r²SCAN+U is usually too narrow, so it needn't be nearer the real one than the gap without.", "r²SCAN+U can choose the wrong magnetic order, or give one to a crystal that really has none."], "caution": "The crystal's structure or ground state is in some doubt; see the notes after the results.", "structure": {"cell": {"a": 5.135, "c": 10.558}, "sites": [["Li", "2a", 0, 0, 0], ["Li", "2c", 0, 0.5, 0.25], ["Pu", "2b", 0, 0, 0.5], ["Ti", "2d", 0, 0.5, 0.75], ["F", "8g", 0.1403, 0.288, 0.9086], ["F", "8g", 0.1872, 0.7801, 0.3229]], "relaxed_in": "r²SCAN+U (U = 1 eV on Pu and 1.4 eV on Ti)", "starting_structure": "a calculated one from the Alexandria database"}, "values": {"mean_charges_e": {"Li": 0.92, "Pu": 2.35, "Ti": 2.24, "F": -0.8}, "mean_basin_volumes_Å3": {"Li": 3.1, "Pu": 17.1, "Ti": 8.1, "F": 13.5}}, "ground_state": {"method": "r²SCAN+U", "program": "our DFT code", "energy_above_hull_meV_per_atom": 54, "magnetic_order": "ferromagnetic", "kind_of_order_is_decided_in_this_method": false}, "notes_on_the_results": {"notes": ["The remaining notes are on the crystal's structure and ground state.", "The ground state's moments on plutonium are the spins alone, without the orbital moments that spin–orbit coupling brings. The real moments on plutonium, and their order, may be quite different, or they may vanish.", "The magnetic order is undecided, since the lowest states are too close to rank with confidence.", "An order of the f orbitals strains the crystal by up to 0.6% and shifts atoms by up to 0.05 Å, which is averaged out in the structure that is given."]}, "run_times": {"this_property": ["Our DFT code, r²SCAN+U single point with Bader charges (12 atoms, 288 k-points, spin-polarised): 28 s on 16 vCPUs (AMD EPYC)."]}}